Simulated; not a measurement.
{"property": "core-level binding energies and their shifts (XPS)", "surface": "bare cubic TaN(100), distorted", "species": "N2O (nitrous oxide), after a reaction on the surface. It is split into N2 (bonded to the surface's Ta) and O (bonded to the surface's Ta). Within the adsorbate 1 N–O bond opened.", "structure_from": "r²SCAN+rVV10 in our DFT code relaxed it, after a search with a learned potential. That search was for the whole adsorbate and met this product on the way, so other products may lie lower, and the barrier to it wasn't calculated. In that functional it lies at -5.54 eV from the clean slab and the free adsorbate.", "series": ["Core levels of the products of the adsorption of oxidants on bare cubic TaN(100), distorted, changing the oxidant"], "slab": "The slab was cut from the bulk crystal, with 3 atomic layers. The lowest is held at the bulk's places. The best arrangements from annealing with the learned potential PET-MAD-S were at most 0.01 eV lower in DFT. Here its cell has 48 Ta, 50 N and O in all, on 1.54 nm², which makes 0.65 of the added species per nm². Real cubic TaN has vacancies. This perfect, thin slab distorts, which lifts one top N in four and lowers the energy by about 0.17 eV for each top Ta. That pattern is this cell's, not a measured one, and an adsorbate can change it. The clean face is metastable, as a rearranged form of a slab of 64 atoms lies about 0.9 eV lower in r²SCAN+rVV10.", "definition": "A binding energy is the energy that takes one electron out of that atom's core shell, with the other electrons relaxed and the nuclei held, as in the main line of an X-ray photoelectron spectrum (XPS). It counts from the Fermi level. For a shift from a gas, the clean face's work function is added. A shift is this line less the other, so that a positive one is a higher binding energy. Its initial-state part is the change in the depth of the shell's Kohn–Sham level without a hole, and its final-state part is the rest, which is negative where the hole is better screened. Satellites, multiplets and vibrations are left out.", "method": "Plane-wave PAW DFT in VASP 6.6.1, in r²SCAN, RPBE and PBEsol, all on that one structure, with a cutoff of 450 eV, real-space projectors, Gaussian smearing of 0.15 eV, a Γ-centred 3×3 mesh, and the Coulomb kernel cut off across the vacuum. The PAW files are Ta_pv, N_GW and O. Each energy is the difference of two self-consistent total energies, with and without the hole (ΔSCF). The hole is spherical and has no spin, and the rest of the core is frozen. The runs have no spin. The electron goes to the Fermi level. Our own classical correction, for a charge and its mirror image with the calculated dipole, takes out the repulsion of the hole's periodic images. Charges are Bader's, from critic2, and count the hole's own. They're only a rough guide to a shift, since a hole makes its atom's basin swell, and the border between two atoms of one element moves easily. So a species' gain of Bader electrons overstates what the hole draws from the slab, most of all where its atom is bonded to the surface. A bond here is a distance within about 0.4 Å of the sum of two covalent radii.", "scale": "The calculation gives only differences, so each functional is made to match one measured line of each element, which no shift depends on: O 1s at 539.9 eV in H2O gas (as given by Ozaki et al., 2016); N 1s at 405.52 eV in NH3 gas (as given by Jana and Herbert, 2023); Ta 4f7/2 at 21.6 eV from the Fermi level in tantalum (as given by the X-Ray Data Booklet).", "known_errors": "Our lab check was on faces of metals, clean and with atoms or small molecules. r²SCAN missed 19 measured shifts of the substrate's own top atoms by 0.07 eV on average, or 20% of their mean size (RPBE by 0.06 eV and PBEsol by 0.06 eV), and by 0.1 at most, and had the right sign in 15 of the 15 of 0.2 eV or more. It missed 34 binding energies by 0.20 eV on average, or 0.05% (RPBE by 0.26 eV and PBEsol by 0.27 eV), and by 0.7 at most. In a change of those from one species or surface to another it missed by 0.29 eV, or 23% of the changes' mean size. That met our own marks. It had no case like this one, with such a species on this sort of substrate, so these values' errors may be larger. The scale of Ta is set in a metallic crystal, and carries over to other materials less well. On such scales r²SCAN's binding energies of gases were off from measurements by -0.1 to +0.1 eV for Sn, -1.2 to -0.3 eV for Ti, -1.1 to -0.3 eV for Cr, +0.3 to +0.4 eV for Fe and +0.2 to +0.9 eV for Co (at most 0.3%), and no other element was tested. A distance between such a line and another element's has that error too, and shifts between like compounds should be surer. On the molecules by which we chose the PAW files, r²SCAN's shifts differed on average from those of all-electron PySCF, whose whole core relaxes, by 0.03 eV for O (2%; 8 molecules; 0.05 eV in the final-state part alone), 0.04 eV for N (1%; 8 molecules; 0.02 eV in the final-state part alone) and 0.19 eV for Ta (6%; 3 molecules; 0.07 eV in the final-state part alone). In tests on Al, Cu or Ru, a line moved by 0.02 eV on average and 0.07 at most with the holes twice as far apart, at the same coverage (6 holes, in PBEsol); by 0.01 eV on average and 0.02 at most with a finer k-mesh (6 holes, in PBEsol); by 0.04 eV on average and 0.14 at most with a cutoff of 600 eV and exact projectors (6 holes, in r²SCAN). At the top of a tall species the holes' distance moved one by 0.11 eV. No thicker slab of a metal was tested. No shift of a surface species from a free molecule was checked against measurements, and such a one also has the error of the face's vacuum level. The lines are for this coverage, and include the field of the species in the other cells. In three PBEsol tests outside metals, a quarter of the coverage moved a line by 0.14 to 0.37 eV, or 14 to 27% of the species' change to the vacuum level. A line also depends on its structure: bonds 0.02 Å shorter moved one molecule's Hf 4f by 0.22 eV.", "substrate": {"about": "Its own lines are of a hole in a supercell of 128 atoms of the bulk crystal, at the slab's calculated lattice. The scales' crystals have lattices of their own, so even a pure metal's line can differ a little from the one that sets its scale.", "doubt": "Ta's levels in the clean slab's middle lie 0.8 eV higher than the bulk's, from the Fermi level in r²SCAN. So the slab is probably too thin, or too distorted, and its lines and shifts may be off by as much.", "binding_energy_eV": {"Ta 4f7/2": {"r²SCAN": 24.02, "RPBE": 23.92, "PBEsol": 23.89}, "N 1s": {"r²SCAN": 398.42, "RPBE": 398.45, "PBEsol": 398.64}}, "clean_face's_work_function_eV": {"r²SCAN": 3.28, "RPBE": 3.18, "PBEsol": 3.49}, "work_function_with_the_species_in_r²SCAN_eV": 3.79}, "lines": [{"line": "O 1s", "atom": "O1", "which_is": "O, bonded to Ta of the surface", "atoms_like_it_with_itself": 1, "bond_lengths_ang": {"surface Ta": [1.72]}, "height_over_the_clean_face's_outermost_heavy_atom_ang": 1.6, "binding_energy_eV": {"r²SCAN": 530.04, "RPBE": 529.99, "PBEsol": 530.1}, "shifts": [{"from": "free N2O's O bonded to N", "eV": {"r²SCAN": -8.49, "RPBE": -8.47, "PBEsol": -8.23}, "initial-state_part_in_r²SCAN_eV": -3.85, "final-state_part_in_r²SCAN_eV": -4.64}], "in_r²SCAN": {"bader_charge_without_and_with_the_hole_e": [-0.95, -0.62], "species'_gain_of_bader_electrons_with_the_hole": 0.72, "correction_for_the_hole's_images_already_included_eV": -0.01}}, {"line": "N 1s", "atom": "N2", "which_is": "N in N2, bonded to N, and to Ta of the surface", "atoms_like_it_with_itself": 1, "bond_lengths_ang": {"N": [1.11], "surface Ta": [2.12]}, "height_over_the_clean_face's_outermost_heavy_atom_ang": 1.5, "binding_energy_eV": {"r²SCAN": 400.21, "RPBE": 399.98, "PBEsol": 400.18}, "shifts": [{"from": "the substrate's own line", "eV": {"r²SCAN": 1.79, "RPBE": 1.53, "PBEsol": 1.55}, "initial-state_part_in_r²SCAN_eV": 1.78, "final-state_part_in_r²SCAN_eV": 0.01}, {"from": "free N2O's N bonded to N", "eV": {"r²SCAN": -5.03, "RPBE": -5.11, "PBEsol": -4.8}, "initial-state_part_in_r²SCAN_eV": 0.25, "final-state_part_in_r²SCAN_eV": -5.28}], "in_r²SCAN": {"bader_charge_without_and_with_the_hole_e": [-0.54, -0.88], "species'_gain_of_bader_electrons_with_the_hole": 1.06, "correction_for_the_hole's_images_already_included_eV": 0.0}}, {"line": "N 1s", "atom": "N3", "which_is": "N in N2, bonded to N", "atoms_like_it_with_itself": 1, "bond_lengths_ang": {"N": [1.11]}, "height_over_the_clean_face's_outermost_heavy_atom_ang": 2.6, "binding_energy_eV": {"r²SCAN": 399.19, "RPBE": 399.02, "PBEsol": 399.16}, "shifts": [{"from": "the substrate's own line", "eV": {"r²SCAN": 0.77, "RPBE": 0.57, "PBEsol": 0.52}, "initial-state_part_in_r²SCAN_eV": 1.35, "final-state_part_in_r²SCAN_eV": -0.58}, {"from": "free N2O's N bonded to N", "eV": {"r²SCAN": -6.05, "RPBE": -6.07, "PBEsol": -5.82}, "initial-state_part_in_r²SCAN_eV": -0.19, "final-state_part_in_r²SCAN_eV": -5.86}], "in_r²SCAN": {"bader_charge_without_and_with_the_hole_e": [0.28, -0.68], "species'_gain_of_bader_electrons_with_the_hole": 1.14, "correction_for_the_hole's_images_already_included_eV": 0.0}}, {"line": "Ta 4f7/2", "atom": "Ta4", "which_is": "surface Ta bonded to 5 N, and to N of the species", "atoms_like_it_with_itself": 1, "bond_lengths_ang": {"N": [2.22, 2.22, 2.25, 2.26, 2.29], "species N": [2.12]}, "height_over_the_clean_face's_outermost_heavy_atom_ang": -0.6, "binding_energy_eV": {"r²SCAN": 23.81, "RPBE": 23.69, "PBEsol": 23.67}, "shifts": [{"from": "the substrate's own line", "eV": {"r²SCAN": -0.21, "RPBE": -0.23, "PBEsol": -0.23}, "initial-state_part_in_r²SCAN_eV": -0.33, "final-state_part_in_r²SCAN_eV": 0.12}], "in_r²SCAN": {"bader_charge_without_and_with_the_hole_e": [1.88, 1.42], "correction_for_the_hole's_images_already_included_eV": 0.0}}, {"line": "Ta 4f7/2", "atom": "Ta5", "which_is": "surface Ta bonded to 5 N, and to O of the species", "atoms_like_it_with_itself": 1, "bond_lengths_ang": {"N": [2.2, 2.21, 2.22, 2.25, 2.66], "species O": [1.72]}, "height_over_the_clean_face's_outermost_heavy_atom_ang": -0.1, "binding_energy_eV": {"r²SCAN": 24.67, "RPBE": 24.42, "PBEsol": 24.35}, "shifts": [{"from": "the substrate's own line", "eV": {"r²SCAN": 0.65, "RPBE": 0.5, "PBEsol": 0.46}, "initial-state_part_in_r²SCAN_eV": 0.07, "final-state_part_in_r²SCAN_eV": 0.58}], "in_r²SCAN": {"bader_charge_without_and_with_the_hole_e": [2.45, 2.07], "correction_for_the_hole's_images_already_included_eV": 0.0}}], "agreement_of_the_functionals": {"shifts_whose_sign_they_agree_on": 7, "shifts_whose_sign_they_disagree_on": 0, "their_mean_span": "0.22 eV, or 7% of the shifts' mean size"}, "clean_face's_top_atoms'_binding_energies_in_r²SCAN_eV": ["N bonded to 5 Ta, 0.0 Å deep: 397.65", "Ta bonded to 5 N, 0.7 Å deep: 23.85", "N bonded to 5 Ta, 0.6 Å deep: 397.33"], "structure": {"about": "In Å, with z along the outward normal. The atoms with lines are numbered, and the rest of the species and the slab's nearest atoms follow.", "cell_ang": [[12.409, 0.0, 0.0], [0.0, 12.409, 0.0], [0.0, 0.0, 18.0]], "atoms": ["O1 0.00 0.00 0.00", "N2 -3.22 -0.20 -0.15", "N3 -3.26 -0.20 0.96", "Ta4 -3.19 -0.12 -2.26", "Ta5 -0.05 -0.05 -1.72", "N -1.56 -1.61 -2.09", "N 1.43 1.49 -2.27", "N 1.46 -1.59 -2.21", "N -4.78 -1.66 -2.10", "N -1.63 1.49 -2.19", "N -3.19 0.16 -4.51", "N -4.77 1.54 -2.23", "N -0.15 -0.16 -4.37", "Ta -4.56 -1.57 -4.33", "Ta -1.81 -1.57 -4.33", "Ta -3.13 -3.16 -2.37", "Ta -4.95 1.49 -4.38", "Ta -1.50 1.53 -4.42", "Ta -6.41 -0.12 -2.33", "Ta -0.21 3.15 -2.36", "Ta 3.14 -0.15 -2.33", "Ta -0.19 -3.27 -2.36", "Ta -3.09 3.18 -2.34", "Ta 1.30 1.47 -4.42", "Ta 1.55 -1.51 -4.45"]}, "run_times": ["the ground state of a slab in VASP, in PBEsol and then RPBE and then r²SCAN (99 atoms): 1,620 s on 16 vCPUs (AMD EPYC).", "a core hole of a slab in VASP, in PBEsol and then RPBE and then r²SCAN, 5 runs (99 atoms): 2,340 to 3,301 s each on 16 vCPUs (AMD EPYC)."]}